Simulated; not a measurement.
{"formula": "VFeGe", "space_group": "Ima2", "property": "relaxed structure and formation energy", "method": {"name": "r²SCAN", "program": "dft", "known_error": "On magnetic metals in our tests, it missed measured formation enthalpies by 0.08 eV per atom and volumes by 2% on average. Its competing phases and elements may have used any of our builds. Put on one zero, their energies agreed within 0.13 meV per atom in nine of ten, but about one magnetic run in fifty ended in another state."}, "notes": ["A learned potential took the relaxation's first steps, and DFT finished it. No distortion of lower symmetry was looked for, except any that an order of spins or orbitals brings, so the crystal may be unstable against one.", "The hull is built from a list of measured and predicted phases of these elements, in the same method. Most of those were relaxed by a learned potential and then loosely by DFT, which in a few left the potential's cell as it was.", "In our tests the cohesive energies of 22 transition metals missed by 0.4 eV per atom on average, and a compound carries its elements' errors in proportion.", "The states at the Fermi level are averaged over about 0.1 eV.", "A label such as V1 counts that element's sites, in the structure's order.", "The formation energy is relative to bcc V, ferromagnetic bcc Fe and diamond Ge.", "r²SCAN puts the magnetic metals Cr, Fe and Co too low in energy beside many of their compounds, so one that has been made can seem unstable, most of all where that element is among its competing phases. In our tests, the formation energies of CoSb, Co₂P, Zr₂Co, HfCo₂, FeGe, FeSi and Cr₃Si lay about 0.1 to 0.2 eV per atom above measured ones, but those of Pt's alloys with Cr or Fe (CrPt₃, FePt, FePt₃ and Fe₃Pt) lay about as far below.", "r²SCAN can give a metal moments that are too large, or that the real one lacks, and can choose the wrong order."], "structure": {"cell": {"a": 6.897, "b": 10.829, "c": 6.377}, "sites": [["V", "4b", 0.25, 0.0064, 0], ["V", "4b", 0.25, 0.2279, 0.3475], ["V", "4b", 0.25, 0.6902, 0.8816], ["Fe", "4a", 0, 0, 0.3412], ["Fe", "8c", 0.06, 0.6277, 0.2077], ["Ge", "4b", 0.25, 0.05, 0.5997], ["Ge", "8c", 0.009, 0.6647, 0.5784]], "relaxed_in": "r²SCAN", "before_relaxation": {"source": "a calculated one from the Alexandria database", "space_group": "Ima2", "cell": {"a": 6.821, "b": 10.803, "c": 6.333}, "sites": [["V", "4b", 0.25, 0.0026, 0], ["V", "4b", 0.25, 0.2263, 0.3545], ["V", "4b", 0.25, 0.6877, 0.8927], ["Fe", "4a", 0, 0, 0.3401], ["Fe", "8c", 0.0528, 0.6253, 0.2164], ["Ge", "4b", 0.25, 0.0439, 0.6], ["Ge", "8c", 0.0081, 0.668, 0.5856]]}}, "values": {"formation_energy_eV_per_atom": -0.202, "energy_above_hull_meV_per_atom": 56, "cohesive_energy_eV_per_atom": 4.61, "band_gap_eV": 0.0, "states_at_fermi_level_per_eV_per_atom": 0.62, "unenhanced_sommerfeld_coefficient_mJ_per_K2_per_mol_of_atoms": 1.46, "density_g_per_cm3": 7.51, "volume_Å3_per_atom": 13.23, "magnetic_order": "antiferromagnetic", "kind_of_order_is_decided_in_this_method": true, "net_moment_μB_per_formula_unit": 0.0, "dimensions_of_bonding": 3, "is_polar": true, "nearest_neighbours_Å": {"Fe–Ge": 2.4, "V–Ge": 2.51, "V–Fe": 2.55}, "neighbours": {"V1": "5 Ge (2 at 2.53, 2 at 2.54 and 1 at 2.60 Å), 6 Fe (2 at 2.70, 2 at 2.78 and 2 at 3.13 Å) and 3 V (1 at 3.04, 1 at 3.23 and 1 at 3.27 Å)", "V2": "6 Ge at 2.51 to 2.88 Å, 4 Fe (2 at 2.79 and 2 at 3.01 Å) and 4 V (1 at 3.04, 2 at 3.22 and 1 at 3.27 Å)", "V3": "6 Fe (2 at 2.55, 2 at 2.61 and 2 at 2.70 Å), 5 Ge (2 at 2.56, 2 at 2.61 and 1 at 2.95 Å) and 1 V at 3.23 Å", "Fe1": "4 Ge at 2.45 Å, 6 V (2 at 2.70, 2 at 2.78 and 2 at 3.01 Å) and 2 Fe at 2.75 Å", "Fe2": "4 Ge (1 at 2.40, 2 at 2.42 and 1 at 2.43 Å), 5 V at 2.55 to 3.13 Å and 3 Fe (1 at 2.62, 1 at 2.75 and 1 at 2.89 Å)", "Ge1": "6 Fe (2 at 2.40, 2 at 2.43 and 2 at 2.45 Å) and 4 V at 2.51 to 2.95 Å", "Ge2": "3 Fe (2 at 2.42 and 1 at 2.45 Å) and 6 V at 2.53 to 2.61 Å"}, "shortest_distances_of_other_pairs_Å": {"Ge–Ge": 3.32}, "lowest_mixture_of_other_formulas": [{"formula": "V5Ge3", "space_group": "I4/mcm", "share_of_atoms": 0.533, "formation_energy_eV_per_atom": -0.422, "structure_is_from": "the Materials Project"}, {"formula": "Fe3Ge", "space_group": "Pm-3m", "share_of_atoms": 0.444, "formation_energy_eV_per_atom": -0.075, "structure_is_from": "the Materials Project"}, {"formula": "Ge", "share_of_atoms": 0.022}], "energy_above_that_mixture_meV_per_atom": 56}, "notes_on_the_results": {"notes": ["Another structure of this formula, one built by analogy with a form of VNiGe, in space group Pnma, lies 5 meV per atom below the crystal. That structure has a formation energy of −0.207 eV per atom and 13.5 Å³ per atom, and is listed with 12 atoms in its primitive cell. On its own mesh of k-points, that structure's gap is zero in r²SCAN.", "The relaxed crystal is itself among the listed phases, one built by analogy with a form of NbFeGe."]}, "run_times": {"relaxation_and_ground_state": ["The learned potential PET-OMat, first guess at the structure, which DFT may not use (18 atoms): 9 s on 4 vCPUs (AMD EPYC).", "r²SCAN single point (18 atoms, 48 k-points, spin-polarised): 3.5 min on 4 vCPUs (Intel Xeon).", "r²SCAN single point, 2 runs (18 atoms, spin-polarised, light settings): 1.9 min (200 k-points) and 8.9 min (180 k-points) on 16 vCPUs (Intel Xeon).", "r²SCAN relaxation, 4 runs (spin-polarised): from 82 s (18 atoms, 180 k-points, 6 steps) to 4.0 min (18 atoms, 180 k-points, 7 steps) on 16 vCPUs, summing to 9.6 min.", "r²SCAN single point (18 atoms, 200 k-points, light settings): 42 s on 4 vCPUs (Intel Xeon).", "r²SCAN single point, 92 runs (spin-polarised): from 21 s to 9.9 min (both of those: 18 atoms, 200 k-points, light settings) on 16 vCPUs, summing to 2.6 h.", "r²SCAN single point with band energies (36 atoms, 192 k-points, bands at 120 k-points, spin-polarised): 5.7 min on 16 vCPUs (Intel Xeon).", "Together these used 50 vCPU-hours."]}}